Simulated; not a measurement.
{"formula": "CaO", "space_group": "Fm-3m", "property": "the electronic and static permittivities, Born charges and optical vibrations at Γ", "method": {"name": "the dielectric response, starting from the crystal as relaxed in r²SCANh", "program": "our DFT code", "run_in": "r²SCANh", "as_run": ["Our DFT code calculated the response to a field and the vibrations at Γ by perturbation theory in r²SCANh, for the relaxed crystal."], "by_quantity": ["birefringence: r²SCANh, of the electrons alone, at long wavelengths; in size", "refractive index: r²SCANh, of the electrons alone, at long wavelengths"], "in_general": "Perturbation theory gives the electronic permittivity and, except in most magnets, the Born charges. Where it can't take the ground state's functional, another stands in. Harmonic vibrations give the ions' part. Against measurements, r²SCAN's electronic permittivity was typically 5% off (HSE06's 2%), at worst 31% high or 66% low, and the top frequency 3%. Across 120 crystals, r²SCAN's static permittivity was typically 4% off below 20, and 21% above. Our DFT code gives the electrons' response and force constants. A repeat uses VASP. Our own scripts take slopes where runs give only forces or Berry phases, impose symmetry and sum rules, find the modes, and apply Gonze and Lee's formulas."}, "notes": ["Our DFT code calculated the response to a field and the vibrations at Γ by perturbation theory in r²SCANh, for the relaxed crystal."], "structure": {"cell": {"a": 4.789}, "sites": [["Ca", "4a", 0, 0, 0], ["O", "4b", 0.5, 0.5, 0.5]], "relaxed_in": "r²SCANh", "starting_structure": "a measured one from the Crystallography Open Database"}, "values": {"electronic_permittivity": 3.37, "static_permittivity": 13.4, "refractive_index": 1.837, "birefringence": 0, "lowest_optical_vibration_at_Γ_in_cm⁻¹": 289, "highest_vibration_at_Γ_without_the_longitudinal_shift_in_cm⁻¹": 289, "highest_vibration_at_Γ_with_the_longitudinal_shift_in_cm⁻¹": 576}, "notes_on_the_results": {"notes": ["Electronic permittivity ε∞, with the ions held: 3.37. Well below the gap and above the vibrations, the mean gives a refractive index of 1.837.", "Born charges in e, as means over directions: Ca +2.31, O −2.31.", "Static permittivity, with the ions free and the cell held: 13.4. The ions' part comes from the vibration at 289 cm⁻¹, whose kinetic energy is 71% O and 29% Ca.", "Optical vibrations at Γ, without the longitudinal shift, in cm⁻¹: 289* (×3). Those marked * are infrared-active. With the field that a long polar wave brings, the highest frequency in any direction is 576 cm⁻¹."]}, "run_times": {"this_calculation": ["Our DFT code, r²SCANh DFPT Γ-point phonons with their ground state (2 atoms, 7×7×7 k-mesh): 12 s on 16 vCPUs (Intel Xeon).", "Our DFT code, r²SCANh single point (2 atoms, 5×5×5 k-mesh): 2 s on 16 vCPUs (Intel Xeon).", "Our DFT code, r²SCANh DFPT permittivity and Born charges with their ground state (2 atoms, 5×5×5 k-mesh): 9 s on 16 vCPUs (Intel Xeon).", "Together these used 6.1 vCPU-minutes."]}}